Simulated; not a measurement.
{"formula": "MoI2", "space_group": "Cmce", "property": "magnetic order and moments", "units": {"net spin moment": "μB per formula unit", "spin moment of Mo": "μB"}, "notes": ["An atom's calculated moment is the spin within a sphere whose radius is about 0.4 of its shortest bond. That isn't what is measured: in an ionic crystal it leaves out part of the ion's spin, a tenth in one test. So no difference from a measured moment is worked out.", "The measured volume is a single paper's, mostly at room temperature, and other papers' can differ from it by 1 or 2%.", "A ground state's magnetic order is among collinear orders.", "A ground state's net spin moment is of the spins alone.", "A ground state's spin moment of Mo is of the spin within an atomic sphere.", "A hybrid's magnetic order is among a few collinear orders from r²SCAN's search.", "The starting structure is a measured one from the Crystallography Open Database, with 36 atoms in the primitive cell.", "The ground states with a U are in r²SCAN+U+rVV10 (U = 2.7 eV on Mo) and PBE+U (U = 4.38 eV on Mo).", "Each ground state has the lowest of a few collinear magnetic orders, which needn't be the real crystal's.", "A method without structure_from relaxed the crystal itself. Its time sums all of its runs on this crystal, with any search of magnetic orders. A method with structure_from starts from that ground state, whose runs its time leaves out, and so does one with relaxed_again_from, which then relaxes the crystal by its own method. Runs on elements and free atoms, which many crystals share, are mostly left out too. Machines differ, so like runs' times can differ severalfold. K-points are counted before symmetry."], "caution": "Some of these results are doubtful; see the notes after them.", "calculated": {"the local density approximation": [{"method": "LDA", "program": "our DFT code", "values": {"magnetic order": "none", "net spin moment": 0.0, "spin moment of Mo": 0.0}, "volume_above_measured_percent": -5.1, "vCPU_hours": 1.0, "longest_run": "Our DFT code, LDA relaxation (36 atoms, 8 k-points, 6 steps): 63 s on 16 vCPUs (AMD EPYC)"}], "GGAs": [{"method": "AM05", "program": "VASP 6.6.1", "caution": "Some of these results are doubtful; see the notes after them.", "values": {"magnetic order": "none", "net spin moment": 0.0, "spin moment of Mo": 0.0}, "volume_above_measured_percent": 16.5}, {"method": "BLYP", "program": "our DFT code", "caution": "Some of these results are doubtful; see the notes after them.", "values": {"magnetic order": "none", "net spin moment": 0.0, "spin moment of Mo": 0.0}, "volume_above_measured_percent": 36.8, "vCPU_hours": 1.3, "longest_run": "Our DFT code, BLYP single point (36 atoms, 8 k-points, spin-polarised): 3.2 min on 4 vCPUs (Intel Xeon)"}, {"method": "PBE", "program": "VASP 6.6.1", "caution": "Some of these results are doubtful; see the notes after them.", "values": {"magnetic order": "none", "net spin moment": 0.0, "spin moment of Mo": 0.0}, "volume_above_measured_percent": 16.1}, {"method": "PBE", "program": "our DFT code", "caution": "Some of these results are doubtful; see the notes after them.", "values": {"magnetic order": "none", "net spin moment": 0.0, "spin moment of Mo": 0.0}, "volume_above_measured_percent": 16.1, "vCPU_hours": 1.9, "longest_run": "Our DFT code, PBE single point (36 atoms, 8 k-points, spin-polarised): 3.2 min on 4 vCPUs (Intel Xeon)"}, {"method": "PBEsol", "program": "our DFT code", "values": {"magnetic order": "none", "net spin moment": 0.0, "spin moment of Mo": 0.0}, "volume_above_measured_percent": 2.3, "vCPU_hours": 0.76, "longest_run": "Our DFT code, PBEsol single point with band energies (36 atoms, 8 k-points, bands at 6 k-points): 72 s on 4 vCPUs (Intel Xeon)"}, {"method": "PBEsol", "program": "VASP 6.6.1", "values": {"magnetic order": "none", "net spin moment": 0.0, "spin moment of Mo": 0.0}, "volume_above_measured_percent": 2.4}, {"method": "revPBE", "program": "our DFT code", "caution": "Some of these results are doubtful; see the notes after them.", "values": {"magnetic order": "none", "net spin moment": 0.0, "spin moment of Mo": 0.0}, "volume_above_measured_percent": 35.5, "vCPU_hours": 1.2, "longest_run": "Our DFT code, revPBE single point with band energies (36 atoms, 8 k-points, bands at 26 k-points): 46 s on 16 vCPUs (Intel Xeon)"}, {"method": "RPBE", "program": "our DFT code", "caution": "Some of these results are doubtful; see the notes after them.", "values": {"magnetic order": "none", "net spin moment": 0.0, "spin moment of Mo": 0.0}, "volume_above_measured_percent": 34.7, "vCPU_hours": 1.0, "longest_run": "Our DFT code, RPBE relaxation (36 atoms, 8 k-points, 9 steps): 54 s on 16 vCPUs (AMD EPYC)"}], "GGAs with dispersion forces": [{"method": "BEEF-vdW", "program": "VASP 6.6.1", "values": {"magnetic order": "none", "net spin moment": 0.0, "spin moment of Mo": 0.0}, "volume_above_measured_percent": 12.6}, {"method": "optB86b-vdW", "program": "VASP 6.6.1", "values": {"magnetic order": "none", "net spin moment": 0.0, "spin moment of Mo": 0.0}, "volume_above_measured_percent": 0.3}, {"method": "optB88-vdW", "program": "VASP 6.6.1", "values": {"magnetic order": "none", "net spin moment": 0.0, "spin moment of Mo": 0.0}, "volume_above_measured_percent": 2.2}, {"method": "PBE+D3", "program": "our DFT code", "values": {"magnetic order": "none", "net spin moment": 0.0, "spin moment of Mo": 0.0}, "volume_above_measured_percent": -1.9, "vCPU_hours": 1.3, "longest_run": "Our DFT code, PBE+D3 single point (36 atoms, 8 k-points, spin-polarised): 3.2 min on 4 vCPUs (Intel Xeon)"}, {"method": "rev-vdW-DF2", "program": "VASP 6.6.1", "values": {"magnetic order": "none", "net spin moment": 0.0, "spin moment of Mo": 0.0}, "volume_above_measured_percent": 0.7}, {"method": "revPBE+D3", "program": "our DFT code", "values": {"magnetic order": "none", "net spin moment": 0.0, "spin moment of Mo": 0.0}, "volume_above_measured_percent": -5.2, "vCPU_hours": 0.85, "longest_run": "Our DFT code, revPBE+D3 single point (36 atoms, 8 k-points, spin-polarised): 46 s on 4 vCPUs (AMD EPYC)"}, {"method": "rVV10", "program": "VASP 6.6.1", "values": {"magnetic order": "none", "net spin moment": 0.0, "spin moment of Mo": 0.0}, "volume_above_measured_percent": 2.5}, {"method": "vdW-DF-cx", "program": "VASP 6.6.1", "values": {"magnetic order": "none", "net spin moment": 0.0, "spin moment of Mo": 0.0}, "volume_above_measured_percent": -0.7}, {"method": "vdW-DF2", "program": "VASP 6.6.1", "values": {"magnetic order": "none", "net spin moment": 0.0, "spin moment of Mo": 0.0}, "volume_above_measured_percent": 13.1}, {"method": "vdW-DF3-opt2", "program": "VASP 6.6.1", "values": {"magnetic order": "none", "net spin moment": 0.0, "spin moment of Mo": 0.0}, "volume_above_measured_percent": -0.5}], "meta-GGAs": [{"method": "LAK", "program": "VASP 6.6.1", "values": {"magnetic order": "none", "net spin moment": 0.0, "spin moment of Mo": 0.0}, "volume_above_measured_percent": 9.9}, {"method": "MS2", "program": "VASP 6.6.1", "values": {"magnetic order": "none", "net spin moment": 0.0, "spin moment of Mo": 0.0}, "volume_above_measured_percent": 9.7}, {"method": "OFR2", "program": "VASP 6.6.1", "values": {"magnetic order": "none", "net spin moment": 0.0, "spin moment of Mo": 0.0}, "volume_above_measured_percent": 3.4}, {"method": "revTPSS", "program": "VASP 6.6.1", "caution": "Some of these results are doubtful; see the notes after them.", "values": {"magnetic order": "none", "net spin moment": 0.0, "spin moment of Mo": 0.0}, "volume_above_measured_percent": 13.9}, {"method": "r²SCAN", "program": "our DFT code", "values": {"magnetic order": "none", "net spin moment": 0.0, "spin moment of Mo": 0.0}, "volume_above_measured_percent": 9.4, "vCPU_hours": 1.3, "longest_run": "Our DFT code, r²SCAN single point with band energies (36 atoms, 8 k-points, bands at 24 k-points): 53 s on 16 vCPUs (Intel Xeon)"}, {"method": "r²SCAN", "program": "VASP 6.6.1", "values": {"magnetic order": "none", "net spin moment": 0.0, "spin moment of Mo": 0.0}, "volume_above_measured_percent": 9.5}, {"method": "r²SCAN", "program": "ABINIT 10.8.3", "values": {"magnetic order": "none", "net spin moment": 0.0, "spin moment of Mo": 0.0}, "volume_above_measured_percent": 9.6}, {"method": "r²SCAN+D3", "program": "our DFT code", "values": {"magnetic order": "none", "net spin moment": 0.0, "spin moment of Mo": 0.0}, "volume_above_measured_percent": 1.6, "vCPU_hours": 1.1, "longest_run": "Our DFT code, r²SCAN+D3 single point with band energies (36 atoms, 8 k-points, bands at 22 k-points): 43 s on 16 vCPUs (Intel Xeon)"}, {"method": "r²SCAN+D4", "program": "our DFT code", "values": {"magnetic order": "none", "net spin moment": 0.0, "spin moment of Mo": 0.0}, "volume_above_measured_percent": 3.4, "vCPU_hours": 1.4, "longest_run": "Our DFT code, r²SCAN+D4 single point with band energies (36 atoms, 8 k-points, bands at 25 k-points): 52 s on 16 vCPUs (AMD EPYC)"}, {"method": "r²SCAN+rVV10", "program": "our DFT code", "values": {"magnetic order": "none", "net spin moment": 0.0, "spin moment of Mo": 0.0}, "volume_above_measured_percent": 1.3, "vCPU_hours": 0.73, "H100_GPU_hours": 0.0022, "longest_run": "Our DFT code, r²SCAN+rVV10 single point (36 atoms, 8 k-points, spin-polarised): 77 s on 4 vCPUs (Intel Xeon Platinum 8488C)"}, {"method": "r²SCAN-L", "program": "VASP 6.6.1", "values": {"magnetic order": "none", "net spin moment": 0.0, "spin moment of Mo": 0.0}, "volume_above_measured_percent": 8.9}, {"method": "SCAN", "program": "VASP 6.6.1", "values": {"magnetic order": "none", "net spin moment": 0.0, "spin moment of Mo": 0.0}, "volume_above_measured_percent": 7.6}], "functionals with a Hubbard U": [{"method": "PBE+U", "program": "our DFT code", "qualified_as": {"magnetic order": "undecided"}, "caution": "Some of these results are doubtful; see the notes after them.", "values": {"magnetic order": "ferrimagnetic", "net spin moment": 0.67, "spin moment of Mo": 3.08}, "volume_above_measured_percent": 39.3, "vCPU_hours": 68, "longest_run": "Our DFT code, PBE+U search for the lowest filling of the orbitals (36 atoms, 4 k-points, spin-polarised, light settings): 40 min on 4 vCPUs (Intel Xeon)", "notes_on_the_results": {"notes": ["A second search, in the final magnetic order, lowered the energy by 4 meV per atom, so the magnetic orders were ranked with other orbitals, and the ranking is in doubt."]}}, {"method": "r²SCAN+U+rVV10", "program": "our DFT code", "values": {"magnetic order": "none", "net spin moment": 0.0, "spin moment of Mo": 0.0}, "volume_above_measured_percent": 1.6, "vCPU_hours": 13, "longest_run": "Our DFT code, r²SCAN+U+rVV10 relaxation (36 atoms, 8 k-points, spin-polarised, 16 steps): 5.0 min on 16 vCPUs (Intel Xeon)"}], "hybrid functionals": [{"method": "B3LYP", "program": "our DFT code", "caution": "Some of these results are doubtful; see the notes after them.", "values": {"magnetic order": "none", "net spin moment": 0.0, "spin moment of Mo": 0.0}, "volume_above_measured_percent": 28.2, "vCPU_hours": 2.9, "longest_run": "Our DFT code, B3LYP relaxation (36 atoms, 4 k-points, 6 steps): 91 s on 32 vCPUs (AMD EPYC)"}, {"method": "HSE06", "program": "our DFT code", "caution": "Some of these results are doubtful; see the notes after them.", "values": {"magnetic order": "none", "net spin moment": 0.0, "spin moment of Mo": 0.0}, "volume_above_measured_percent": 13.9, "vCPU_hours": 3.5, "longest_run": "Our DFT code, r²SCAN single point with band energies (36 atoms, 8 k-points, bands at 26 k-points): 93 s on 16 vCPUs (AMD EPYC)"}, {"method": "HSE06+D3", "program": "our DFT code", "values": {"magnetic order": "none", "net spin moment": 0.0, "spin moment of Mo": 0.0}, "volume_above_measured_percent": -6.7, "vCPU_hours": 5.1, "longest_run": "Our DFT code, HSE06+D3 relaxation (36 atoms, 8 k-points, 7 steps): 6.5 min on 32 vCPUs (AMD EPYC)"}, {"method": "HSEsol", "program": "our DFT code", "values": {"magnetic order": "none", "net spin moment": 0.0, "spin moment of Mo": 0.0}, "volume_above_measured_percent": 4.0, "vCPU_hours": 16, "longest_run": "Our DFT code, HSEsol relaxation (36 atoms, 4 k-points, 7 steps): 24 min on 32 vCPUs (AMD EPYC)"}, {"method": "PBE0", "program": "our DFT code", "caution": "Some of these results are doubtful; see the notes after them.", "values": {"magnetic order": "none", "net spin moment": 0.0, "spin moment of Mo": 0.0}, "volume_above_measured_percent": 14.0, "vCPU_hours": 3.1, "longest_run": "Our DFT code, PBE0 relaxation (36 atoms, 4 k-points, 6 steps): 2.2 min on 32 vCPUs (Intel Xeon)"}, {"method": "r²SCAN0", "program": "our DFT code", "values": {"magnetic order": "none", "net spin moment": 0.0, "spin moment of Mo": 0.0}, "volume_above_measured_percent": 8.7, "vCPU_hours": 3.3, "longest_run": "Our DFT code, r²SCAN0 relaxation (36 atoms, 4 k-points, 6 steps): 2.0 min on 32 vCPUs (AMD EPYC)"}, {"method": "r²SCANh", "program": "our DFT code", "values": {"magnetic order": "none", "net spin moment": 0.0, "spin moment of Mo": 0.0}, "volume_above_measured_percent": 9.2, "vCPU_hours": 3.1, "longest_run": "Our DFT code, r²SCANh relaxation (36 atoms, 4 k-points, 6 steps): 1.9 min on 32 vCPUs (Intel Xeon)"}]}, "notes_on_the_results": {"notes_on_several_methods": [{"methods": ["AM05", "BLYP", "PBE", "revPBE", "RPBE", "revTPSS", "PBE+U", "B3LYP", "HSE06", "PBE0"], "note": "Its relaxation moved far from the starting structure, so its bonding may differ from the real crystal's."}, {"methods": ["BLYP", "revPBE", "RPBE", "PBE+U", "B3LYP"], "note": "Its layers, chains or molecules are all but unbound in this functional, so its volume probably depends on where the relaxation stopped."}]}}